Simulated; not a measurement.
{"formula": "Y2MgRu2", "space_group": "P4/mbm", "property": "electric field gradients and quadrupole couplings", "method": {"name": "r²SCAN", "program": "dft", "known_error": "In our tests on 74 crystals, none a known magnet or with a U, 83 quadrupole couplings lay typically 10% from the measured ones, but small ones can be far off, and in four salts with nearly degenerate d orbitals Fe's Mössbauer splittings were mostly 1.6 to 3 times too large."}, "notes": ["The gradients are for atoms at rest. Vzz is the tensor's principal value of largest size. A coupling is the size of eQVzz/h, for the isotope's tabulated quadrupole moment Q (Stone, IAEA, INDC(NDS)-0833, 2021).", "The gradients are those of the magnetic state, whose order, uneven filling of the orbitals or slight distortion can give a site a gradient or an asymmetry that the structure's symmetry forbids. Where it makes a site's atoms differ, the largest is given. An NQR line leaves out the hyperfine field of that order, which would split it."], "caution": "Some of these results are doubtful; see the notes after them.", "values": {"sites": {"Y": {"Vzz_1e21_V_per_m2": 6.35, "asymmetry": 0.99}, "Mg": {"Vzz_1e21_V_per_m2": 2.69, "asymmetry": 0.0, "Vzz_axis": "along c", "isotope": "25Mg", "quadrupole_coupling_size_MHz": 12.9, "highest_NQR_line_MHz": 3.88}, "Ru": {"Vzz_1e21_V_per_m2": 5.62, "asymmetry": 0.93, "isotope": "101Ru", "quadrupole_coupling_size_MHz": 62.5, "highest_NQR_line_MHz": 16.7}}}, "structure": {"cell": {"a": 7.103, "c": 4.18}, "sites": [["Y", "4g", 0.1751, 0.6751, 0], ["Mg", "2b", 0, 0, 0.5], ["Ru", "4h", 0.3747, 0.8747, 0.5]], "relaxed_in": "r²SCAN", "starting_structure": "a calculated one from the Alexandria database"}, "ground_state": {"method": "r²SCAN", "program": "dft", "energy_above_hull_meV_per_atom": 68, "magnetic_order": "ferromagnetic", "kind_of_order_is_decided_in_this_method": false}, "notes_on_the_results": {"notes": ["At Y and Ru, a coarser mesh of k-points may change the gradient by up to a quarter, or by 0.04 × 10²¹ V/m² where it is small.", "Where the asymmetry is near 1, Vzz's sign and axis say little.", "The remaining notes are on the crystal's structure and ground state.", "Another structure of this formula, one from Alexandria in space group Immm, lies 47 meV per atom below the crystal.", "The magnetic order is undecided, since the lowest states are too close to rank with confidence. DFT often gives a metal weak moments that the real one lacks, so this one's may not be real."]}, "run_times": {"this_property": ["r²SCAN single point with electric field gradients, 2 runs (10 atoms, spin-polarised): 43 s (882 k-points) and 75 s (1,792 k-points) on 16 vCPUs (Intel Xeon)."]}}